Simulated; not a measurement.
{"formula": "C12H22N2O2S2", "space_group": "P-1", "property": "Bader charges", "method": {"name": "r²SCAN+rVV10, with Bader's analysis of the density", "program": "our DFT code", "known_error": "In our tests on over 100 crystals, our DFT code's and VASP's mean charges of an element differed by 0.01 e in the median, and by about 0.3 e at most, in perchlorates, where our DFT code's match a calculation with all the electrons."}, "notes": ["Sites are numbered by element in the order of the structure's list, and are given only where an element's atoms differ by 0.05 e or more.", "A Bader charge is not an oxidation state: in a salt it's usually smaller, and in an alloy it also counts how the atoms share the space.", "Our own script averages the atoms' charges, and gives any maximum of the density on a bond between two like atoms of a non-metal or metalloid to those atoms.", "The remaining notes are on the crystal's structure and ground state.", "In a crystal of molecules, the gap in r²SCAN+rVV10 was typically 35 to 45% narrower than by G₀W₀ in our tests."], "values": {"mean_charges_e": {"C": 0.32, "H": 0.06, "O": -1.25, "N": -1.29, "S": -0.04}, "charges_of_unlike_sites_e": {"C1": 1.48, "C2": 0.35, "C3": -0.07, "C4": -0.02, "C5": 0.35, "C6": -0.16, "H1": 0.04, "H2": 0.02, "H3": 0.07, "H4": 0.06, "H5": 0.05, "H6": 0.08, "H7": 0.04, "H8": 0.08, "H9": 0.06, "H10": 0.08, "H11": 0.07}, "mean_basin_volumes_Å3": {"C": 8.0, "H": 5.9, "O": 16.8, "N": 11.0, "S": 26.8}}, "structure": {"cell": {"a": 5.673, "b": 7.473, "c": 8.269, "alpha": 105.07, "beta": 96.26, "gamma": 92.33}, "sites": [["C", "2i", 0.0061, 0.3238, 0.175], ["C", "2i", 0.1489, 0.3485, 0.4701], ["C", "2i", 0.1534, 0.7917, 0.1283], ["C", "2i", 0.1992, 0.6699, 0.9575], ["C", "2i", 0.2347, 0.5351, 0.5943], ["C", "2i", 0.4014, 0.0235, 0.7658], ["H", "2i", 0.0007, 0.7339, 0.1724], ["H", "2i", 0.0695, 0.2572, 0.5374], ["H", "2i", 0.1128, 0.9305, 0.1187], ["H", "2i", 0.2202, 0.5269, 0.9648], ["H", "2i", 0.2538, 0.9836, 0.6645], ["H", "2i", 0.2949, 0.2812, 0.4099], ["H", "2i", 0.3229, 0.6223, 0.5275], ["H", "2i", 0.3609, 0.5137, 0.6952], ["H", "2i", 0.3668, 0.7168, 0.923], ["H", "2i", 0.3348, 0.0897, 0.8842], ["H", "2i", 0.493, 0.9008, 0.7764], ["O", "2i", 0.1985, 0.2689, 0.1323], ["N", "2i", 0.0311, 0.6274, 0.6605], ["S", "2i", 0.3974, 0.8187, 0.2945]], "relaxed_in": "r²SCAN+rVV10", "starting_structure": "a measured one from the Crystallography Open Database"}, "ground_state": {"method": "r²SCAN+rVV10", "program": "our DFT code", "energy_above_hull_meV_per_atom": 124, "magnetic_order": "none"}, "notes_on_the_results": {"notes": ["The remaining notes are on the crystal's structure and ground state.", "Its volume ends 6% smaller than in the measured structure from which it began. The calculation leaves out thermal and zero-point expansion."]}, "run_times": {"this_property": ["Our DFT code, r²SCAN+rVV10 single point with Bader charges (40 atoms, 128 k-points): 18 s on 16 vCPUs (AMD EPYC)."]}}